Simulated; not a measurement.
{"formula": "SrCeVO4", "space_group": "I4mm", "property": "Bader charges", "method": {"name": "r²SCAN+U (U = 1 eV on Ce and 1 eV on V), with Bader's analysis of the density", "program": "our DFT code", "known_error": "In our tests on over 100 crystals, our DFT code's and VASP's mean charges of an element differed by 0.01 e in the median, and by about 0.3 e at most, in perchlorates, where our DFT code's match a calculation with all the electrons."}, "notes": ["Sites are numbered by element in the order of the structure's list, and are given only where an element's atoms differ by 0.05 e or more.", "A Bader charge is not an oxidation state: in a salt it's usually smaller, and in an alloy it also counts how the atoms share the space.", "Our own script averages the atoms' charges, and gives any maximum of the density on a bond between two like atoms of a non-metal or metalloid to those atoms.", "The remaining notes are on the crystal's structure and ground state.", "In our tests on oxides, the gap in r²SCAN with a U missed measured ones by 0.5 eV on average, and was about as often too wide as too narrow.", "r²SCAN+U can choose the wrong magnetic order, or give one to a crystal that really has none."], "caution": "The crystal's structure or ground state is in some doubt; see the notes after the results.", "values": {"mean_charges_e": {"Sr": 1.58, "Ce": 2.07, "V": 1.92, "O": -1.39}, "charges_of_unlike_sites_e": {"O1": -1.43, "O2": -1.42, "O3": -1.36}, "mean_basin_volumes_Å3": {"Sr": 15.9, "Ce": 17.9, "V": 7.5, "O": 13.1}}, "structure": {"cell": {"a": 3.856, "c": 12.618}, "sites": [["Sr", "2a", 0, 0, 0], ["Ce", "2a", 0, 0, 0.2878], ["V", "2a", 0, 0, 0.6419], ["O", "2a", 0, 0, 0.469], ["O", "2a", 0, 0, 0.8091], ["O", "4b", 0, 0.5, 0.1479]], "relaxed_in": "r²SCAN+U (U = 1 eV on Ce and 1 eV on V)", "starting_structure": "a calculated one from the Alexandria database"}, "ground_state": {"method": "r²SCAN+U", "program": "our DFT code", "energy_above_hull_meV_per_atom": 7, "magnetic_order": "antiferromagnetic"}, "notes_on_the_results": {"notes": ["The remaining notes are on the crystal's structure and ground state.", "The crystal lies 7 meV per atom above another structure of this formula, one built by analogy with a form of SrLaVO₄, in space group Aem2.", "An order of the f orbitals strains the crystal by up to 0.4% and shifts atoms by up to 0.05 Å, which is averaged out in the structure that is given."]}, "run_times": {"this_property": ["Our DFT code, r²SCAN+U single point with Bader charges (14 atoms, 200 k-points, spin-polarised): 63 s on 16 vCPUs (Intel Xeon)."]}}